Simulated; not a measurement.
{"property": "hyperfine couplings of a paramagnetic defect, as ESR and ENDOR would see them", "host": "zinc-blende GaP", "formula": "GaP", "defect": "N on a site of P next to an interstitial H", "symbol": "N_P–H_i", "charge": 0, "spin_S": "1/2", "method": "Every coupling is calculated by DFT, and not measured, in the plane-wave PAW program VASP 6.6.1 (a patched build), with the tensors as in Szász, Hornos, Marsman and Gali (Phys. Rev. B 88, 075202). Each is under its method's name: the screened hybrid HSE06; DD-PBE0, an unscreened hybrid with a share of 1/ε∞ = 0.107 of exact exchange (with ε∞ from r²SCAN in our DFT code); the meta-GGA r²SCAN; or the GGA PBEsol. With less exact exchange a trapped carrier tends to spread further. The cell has 216 sites, on r²SCAN's lattice from our DFT code, with one mean-value k-point, a cutoff of 400 eV and the PAW files Ga_GW, H, N and P_GW. The starting structure and the spin came from an earlier search over sites, shapes and spins, in r²SCAN and HSE06 in our DFT code. HSE06 relaxed it at that spin, aiming at forces under 0.05 eV/Å. Each method was then made self-consistent at that one structure and spin, from HSE06's orbitals. To show the one k-point's error, which is probably smaller in the hybrids, PBEsol was also run on a 2×2×2 Monkhorst–Pack mesh. The contact term includes VASP's perturbative term for the core's polarisation at N, which VASP finds with a GGA's potential in every method. It leaves out the frozen core's polarisation at Ga and P. No quadrupole coupling is given for Ga, as the field gradient there depends too much on the PAW file or on spin–orbit coupling. The calculation is scalar-relativistic, with no spin–orbit coupling, and so has no g shift and no orbital term. It has no vibrations either. Nuclear spins, moments and abundances are from EasySpin's table, after Stone (IAEA INDC(NDS)-0658 and 0650).", "lab_check": "For nuclei other than transition-metal guests' own, the method passed its check against 73 measured couplings of 45 centres: HSE06's median error in a coupling's size was 7%, with 65 within 30%. DD-PBE0's was 7%, r²SCAN's 10% and PBEsol's 19%. HSE06's median error in 16 measured quadrupole couplings' sizes was 8%, and 58 of 71 centres had the point group of their source's model. Signs weren't checked, and many of the measured values were read from abstracts or from others' tables. Another 8 measured centres have no finished calculation.", "known_error": "In tests in HSE06 on a few centres, the largest coupling of the atom with the most spin changed by up to 7% in a cell twice as large (5 centres, in SiC, AlN, Si₃N₄ and HfO₂), by up to 3% with a higher cutoff and finer grids (9 centres), and by under 1% when relaxed further (10). In the first two of those tests, weaker couplings changed by up to 11% and 6%. All of those were at the Γ point. For five more centres in smaller cells of InGaZnO₄, In₂O₃ and ZnO, three of them at a mean-value point, the higher cutoff and finer grids changed none by over 4%. In narrower gaps the spin reaches further, and the errors are larger: for Se⁺ in Si, in PBEsol, 512 sites on a mesh changed the nearest Si's coupling by about 20%, and a weaker one by over a factor of two. Each PAW file was tested on a few small radicals or free ions, against all-electron X2C in PySCF in the same functional, with the coupling's operator by our own code. Each isotope below has VASP's error in a for the worst test with s-like spin, and for the worst with pure p or d spin, whose a comes from polarisation alone, where there was such a test. Those errors are percentages of the all-electron HSE06 value, and a positive one lies on the side away from zero. With p or d spin, much of r²SCAN's and PBEsol's difference from HSE06 in a is this error in the core's treatment, so b and the atoms' spins compare the functionals more fairly. The field gradients weren't tested in that way. Quadrupole couplings of B, Zn, Ga, Ge and In may be somewhat off. Searching 61 defects again, with three times the random moves, found a lower state at 7 of their 183 stable charges (4%).", "definitions": "Couplings are for H = S·A·I, with the state's whole spin S, and include the sign of the isotope's magnetic moment. The isotropic part a is the contact term. The axial part b is half of the dipolar principal value of largest size, so an axial tensor has a + 2b along its axis and a − b across it. At g = 2, 28.0 MHz splits a line by 1 mT. Vzz is the electric field gradient's principal value of largest size, and η is |Vxx − Vyy|/|Vzz|. In the methods other than HSE06, b and Vzz are from the principal values whose axes lie nearest to HSE06's. An atom's spin is the net spin, in electrons, of all the space that is nearer to it than to any other atom, so a vacancy's is shared among its neighbours. The parts by angular momentum are those within its PAW sphere, which misses much of a diffuse orbital and can take in some of a neighbour's. Places are in Å from the defect's middle. They and the axes are in the Cartesian frame of the primitive cell below. A small v is a vacancy.", "structure_in_HSE06": {"in_words": "One N lies 0.53 Å from a 4-fold site of P, with 1 H at 1.04 Å and 3 Ga at 2.03 Å. One H lies between the sites, with 1 N at 1.04 Å and 4 Ga at 2.12 to 2.43 Å. Those two atoms are 1.04 Å apart.", "atoms_as_element_x_y_z_spin": ["N -0.30 -0.30 0.30 0.08", "H 0.30 0.30 -0.30 0.21", "Ga -1.31 -1.31 -1.14 0.01", "Ga -1.31 1.14 1.31 0.01", "Ga 1.14 -1.31 1.31 0.01", "Ga 1.52 1.52 -1.52 0.32"]}, "spin_on_all_atoms_by_element": {"HSE06": {"Ga": 0.47, "H": 0.21, "N": 0.08, "P": 0.24}, "DD-PBE0": {"Ga": 0.46, "H": 0.2, "N": 0.08, "P": 0.26}, "r²SCAN": {"Ga": 0.46, "H": 0.2, "N": 0.09, "P": 0.26}, "PBEsol": {"Ga": 0.46, "H": 0.19, "N": 0.07, "P": 0.28}, "PBEsol on the mesh": {"Ga": 0.46, "H": 0.19, "N": 0.07, "P": 0.28}}, "isotopes": {"¹⁴N": {"I": "1", "γ/2π_MHz/T": 3.078, "Q_barn": 0.02044, "natural_abundance_percent": 99.632, "tests_on_radicals": {"with s-like spin": {"all_electron_a_in_HSE06_MHz": 127, "VASP's_error_percent": {"HSE06": 2, "r²SCAN": 13, "PBEsol": 5}}, "with pure p spin": {"all_electron_a_in_HSE06_MHz": 26.2, "VASP's_error_percent": {"HSE06": 6, "r²SCAN": 67, "PBEsol": 22}}, "VASP's_error_in_b_in_HSE06_percent": 3}}, "¹H": {"I": "1/2", "γ/2π_MHz/T": 42.577, "natural_abundance_percent": 99.9885, "tests_on_radicals": {"with s-like spin": {"all_electron_a_in_HSE06_MHz": 1440, "VASP's_error_percent": {"HSE06": 0, "r²SCAN": 1, "PBEsol": 0}}}}, "⁶⁹Ga": {"I": "3/2", "γ/2π_MHz/T": 10.248, "Q_barn": 0.171, "natural_abundance_percent": 60.108, "tests_on_radicals": {"with s-like spin": {"all_electron_a_in_HSE06_MHz": 1783, "VASP's_error_percent": {"HSE06": 1, "r²SCAN": -4, "PBEsol": 1}}, "with pure p spin": {"all_electron_a_in_HSE06_MHz": -310, "VASP's_error_percent": {"HSE06": 6, "r²SCAN": 39, "PBEsol": 2}}, "VASP's_error_in_b_in_HSE06_percent": 3}}, "³¹P": {"I": "1/2", "γ/2π_MHz/T": 17.251, "natural_abundance_percent": 100.0, "tests_on_radicals": {"with s-like spin": {"all_electron_a_in_HSE06_MHz": 1159, "VASP's_error_percent": {"HSE06": 2, "r²SCAN": -4, "PBEsol": 3}}, "with pure p spin": {"all_electron_a_in_HSE06_MHz": 131, "VASP's_error_percent": {"HSE06": 14, "r²SCAN": -21, "PBEsol": 31}}, "VASP's_error_in_b_in_HSE06_percent": -1}}}, "about_the_shells": "No symmetry was imposed on the runs. The approximate point group has those of the crystal's operations that keep the nearby atoms within 0.07 Å (0.2 Å in a flexible network, if its bonds match), and the main spins and their couplings within 15%, in HSE06 or on a mesh if one was run. Spins and tensors are averaged over it, since the supercell and its k-point often have less symmetry than the defect. Where they split like nuclei by more than that, the group found is too low. A shell is the nuclei of one element that lie about as far from the defect's middle and whose principal values match within about 5% of the largest, by symmetry or by chance. Its values are their mean, and its place, neighbours and axis are those of one of them. Only the defect's own atoms, those with the most spin and the most strongly coupled are given, and none that lies nearly as close to the defect's image in the next cell. The values are for one frozen structure, whose spin can be gathered on fewer atoms than ESR finds. A real centre that hops or tunnels between like distortions shows their average, and one on another of the host's sites may differ.", "approximate_point_group": "C3v", "shells": [{"nucleus": "¹⁴N", "count": 1, "role": "the defect's own", "place_Å": "-0.30 -0.30 0.30", "from_the_nearest_atom_with_the_most_spin_Å": 3.16, "neighbours": "1 H at 1.04 Å and 3 Ga at 2.03 Å", "spin_on_each_atom": {"HSE06": 0.08, "DD-PBE0": 0.076, "r²SCAN": 0.088, "PBEsol": 0.071, "PBEsol on the mesh": 0.071}, "spin_in_its_sphere_in_HSE06": {"s": 0.018, "p": 0.054}, "isotropic_a_MHz": {"HSE06": 56.9, "DD-PBE0": 57.7, "r²SCAN": 58.1, "PBEsol": 59.5, "PBEsol on the mesh": 58.9}, "core's_part_of_a_in_HSE06_MHz": -3.23, "axial_b_MHz": {"HSE06": 4.3, "DD-PBE0": 4.0, "r²SCAN": 4.5, "PBEsol": 3.45, "PBEsol on the mesh": 3.54}, "principal_values_in_HSE06_MHz": [65.5, 52.6, 52.6], "axis_of_b_in_HSE06": "-0.58 -0.58 0.58", "quadrupole_coupling_eQVzz/h_MHz": {"HSE06": -0.04, "DD-PBE0": 0.02, "r²SCAN": 0.03, "PBEsol": -0.01, "PBEsol on the mesh": -0.01}}, {"nucleus": "¹H", "count": 1, "role": "the defect's own", "place_Å": "0.30 0.30 -0.30", "from_the_nearest_atom_with_the_most_spin_Å": 2.12, "neighbours": "1 N at 1.04 Å", "spin_on_each_atom": {"HSE06": 0.21, "DD-PBE0": 0.2, "r²SCAN": 0.198, "PBEsol": 0.186, "PBEsol on the mesh": 0.187}, "spin_in_its_sphere_in_HSE06": {"s": -0.007, "p": 0.016}, "isotropic_a_MHz": {"HSE06": -32.4, "DD-PBE0": -23.8, "r²SCAN": -31.9, "PBEsol": -14.1, "PBEsol on the mesh": -14.3}, "axial_b_MHz": {"HSE06": 24.7, "DD-PBE0": 23.0, "r²SCAN": 26.1, "PBEsol": 20.4, "PBEsol on the mesh": 20.6}, "principal_values_in_HSE06_MHz": [-57.1, -57.1, 17.1], "axis_of_b_in_HSE06": "-0.58 -0.58 0.58"}, {"nucleus": "⁶⁹Ga", "count": 1, "role": "the one with the most spin in HSE06", "place_Å": "1.52 1.52 -1.52", "neighbours": "1 H at 2.12 Å and 3 P at 2.33 Å", "spin_on_each_atom": {"HSE06": 0.316, "DD-PBE0": 0.296, "r²SCAN": 0.306, "PBEsol": 0.269, "PBEsol on the mesh": 0.269}, "spin_in_its_sphere_in_HSE06": {"s": 0.075, "p": 0.269, "d": 0.003}, "isotropic_a_MHz": {"HSE06": 1119, "DD-PBE0": 1008, "r²SCAN": 1062, "PBEsol": 846, "PBEsol on the mesh": 845}, "axial_b_MHz": {"HSE06": 110, "DD-PBE0": 104, "r²SCAN": 110, "PBEsol": 94.0, "PBEsol on the mesh": 94.4}, "principal_values_in_HSE06_MHz": [1338, 1009, 1009], "axis_of_b_in_HSE06": "-0.58 -0.58 0.58"}, {"nucleus": "⁶⁹Ga", "count": 3, "place_Å": "4.14 4.14 -1.39", "from_the_nearest_atom_with_the_most_spin_Å": 3.7, "neighbours": "4 P at 2.35 to 2.36 Å", "spin_on_each_atom": {"HSE06": 0.024, "DD-PBE0": 0.024, "r²SCAN": 0.023, "PBEsol": 0.024, "PBEsol on the mesh": 0.024}, "spin_in_its_sphere_in_HSE06": {"s": 0.007, "p": 0.009, "d": 0.005}, "isotropic_a_MHz": {"HSE06": 114, "DD-PBE0": 117, "r²SCAN": 114, "PBEsol": 115, "PBEsol on the mesh": 116}, "axial_b_MHz": {"HSE06": 5.19, "DD-PBE0": 4.98, "r²SCAN": 5.4, "PBEsol": 4.59, "PBEsol on the mesh": 4.59}, "principal_values_in_HSE06_MHz": [124, 110, 107], "axis_of_b_in_HSE06": "-0.40 -0.40 0.83"}, {"nucleus": "³¹P", "count": 3, "place_Å": "2.79 0.03 -2.79", "from_the_nearest_atom_with_the_most_spin_Å": 2.33, "neighbours": "4 Ga at 2.33 to 2.36 Å", "spin_on_each_atom": {"HSE06": 0.049, "DD-PBE0": 0.05, "r²SCAN": 0.05, "PBEsol": 0.049, "PBEsol on the mesh": 0.049}, "spin_in_its_sphere_in_HSE06": {"s": 0.003, "p": 0.015, "d": 0.005}, "isotropic_a_MHz": {"HSE06": 58.0, "DD-PBE0": 52.4, "r²SCAN": 66.7, "PBEsol": 43.9, "PBEsol on the mesh": 42.9}, "axial_b_MHz": {"HSE06": 12.3, "DD-PBE0": 12.7, "r²SCAN": 12.5, "PBEsol": 12.2, "PBEsol on the mesh": 12.3}, "principal_values_in_HSE06_MHz": [82.7, 47.4, 44.0], "axis_of_b_in_HSE06": "-0.66 0.36 0.66"}, {"nucleus": "³¹P", "count": 3, "place_Å": "5.49 0.01 -5.49", "from_the_nearest_atom_with_the_most_spin_Å": 5.81, "neighbours": "4 Ga at 2.35 to 2.36 Å", "spin_on_each_atom": {"HSE06": 0.018, "DD-PBE0": 0.019, "r²SCAN": 0.02, "PBEsol": 0.02, "PBEsol on the mesh": 0.021}, "spin_in_its_sphere_in_HSE06": {"s": 0.003, "p": 0.008}, "isotropic_a_MHz": {"HSE06": 55.8, "DD-PBE0": 58.7, "r²SCAN": 61.8, "PBEsol": 64.4, "PBEsol on the mesh": 64.5}, "axial_b_MHz": {"HSE06": 5.77, "DD-PBE0": 6.04, "r²SCAN": 6.13, "PBEsol": 6.13, "PBEsol on the mesh": 6.28}, "principal_values_in_HSE06_MHz": [67.4, 50.5, 49.6], "axis_of_b_in_HSE06": "-0.60 0.52 0.60"}, {"nucleus": "³¹P", "count": 3, "place_Å": "-5.45 0.00 5.45", "from_the_nearest_atom_with_the_most_spin_Å": 9.97, "neighbours": "4 Ga at 2.36 Å", "spin_on_each_atom": {"HSE06": 0.001, "DD-PBE0": 0.002, "r²SCAN": 0.002, "PBEsol": 0.002, "PBEsol on the mesh": 0.002}, "isotropic_a_MHz": {"HSE06": 5.04, "DD-PBE0": 6.51, "r²SCAN": 6.59, "PBEsol": 9.46, "PBEsol on the mesh": 7.58}, "axial_b_MHz": {"HSE06": 0.14, "DD-PBE0": 0.17, "r²SCAN": 0.19, "PBEsol": 0.22, "PBEsol on the mesh": 0.48}, "principal_values_in_HSE06_MHz": [5.32, 5.02, 4.78]}, {"nucleus": "³¹P", "count": 3, "place_Å": "2.74 5.48 -2.75", "from_the_nearest_atom_with_the_most_spin_Å": 4.32, "neighbours": "4 Ga at 2.36 Å", "spin_on_each_atom": {"HSE06": -0.001, "DD-PBE0": 0.0, "r²SCAN": -0.001, "PBEsol": 0.0, "PBEsol on the mesh": 0.0}, "spin_in_its_sphere_in_HSE06": {"p": -0.001}, "isotropic_a_MHz": {"HSE06": -3.39, "DD-PBE0": -2.76, "r²SCAN": -3.6, "PBEsol": -2.47, "PBEsol on the mesh": -2.48}, "axial_b_MHz": {"HSE06": 0.39, "DD-PBE0": 0.39, "r²SCAN": 0.43, "PBEsol": 0.41, "PBEsol on the mesh": 0.42}, "principal_values_in_HSE06_MHz": [-4.15, -3.4, -2.61]}], "agreement_between_methods": {"about": "Each is against HSE06. The overlap is 1 − Σ|s − s′|/Σ(|s| + |s′|) over all atoms, and is 1 where their spins are the same. The counts and the mean are over the shells above that have a principal value of 5 MHz or more in HSE06, and the mean is of the changes' sizes, in the principal value whose axis lies nearest to that of HSE06's largest.", "DD-PBE0": {"overlap_of_the_atoms'_spins": 0.97, "shells_with_the_same_sign_of_a": "7 of 7", "same_strongest_shell": true, "mean_change_in_the_largest_principal_value_percent": 10}, "r²SCAN": {"overlap_of_the_atoms'_spins": 0.97, "shells_with_the_same_sign_of_a": "7 of 7", "same_strongest_shell": true, "mean_change_in_the_largest_principal_value_percent": 9}, "PBEsol": {"overlap_of_the_atoms'_spins": 0.92, "shells_with_the_same_sign_of_a": "7 of 7", "same_strongest_shell": true, "mean_change_in_the_largest_principal_value_percent": 26}}, "host_crystal": {"space_group": "F-43m", "primitive_cell_Å": ["2.7260 -2.7260 0.0000", "-2.7260 0.0000 -2.7260", "2.7260 2.7260 0.0000"], "supercell_matrix": [[-3, -6, -3], [-3, 0, 3], [-3, 0, -3]], "nearest_image_Å": 16.4}, "run_times": ["a rough start in PBEsol or PBEsol+U, an HSE06 relaxation, and the couplings in HSE06 and then in the three other methods, and in PBEsol on a mesh, in VASP (217 atoms): 9,130 s on 32 vCPUs (AMD EPYC)."]}